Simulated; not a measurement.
{"formula": "Y2Pt2O7", "space_group": "Fd-3m", "property": "Bader charges", "method": {"name": "r²SCAN, with Bader's analysis of the density", "program": "our DFT code", "known_error": "In our tests on over 100 crystals, our DFT code's and VASP's mean charges of an element differed by 0.01 e in the median, and by about 0.3 e at most, in perchlorates, where our DFT code's match a calculation with all the electrons."}, "notes": ["Sites are numbered by element in the order of the structure's list, and are given only where an element's atoms differ by 0.05 e or more.", "A Bader charge is not an oxidation state: in a salt it's usually smaller, and in an alloy it also counts how the atoms share the space.", "Our own script averages the atoms' charges, and gives any maximum of the density on a bond between two like atoms of a non-metal or metalloid to those atoms.", "The values leave out spin–orbit coupling.", "The remaining notes are on the crystal's structure and ground state.", "In our tests on compounds of Rh, Ir, Pd, Pt or Au with oxygen or a halogen, the gap in r²SCAN was typically 30 to 50% narrower than HSE06's, which may itself be too wide."], "structure": {"origin_choice": 2, "cell": {"a": 10.185}, "sites": [["Y", "16c", 0, 0, 0], ["Pt", "16d", 0.5, 0.5, 0.5], ["O", "8a", 0.125, 0.125, 0.125], ["O", "48f", 0.4102, 0.125, 0.125]], "relaxed_in": "r²SCAN", "starting_structure": "a calculated one from the Materials Project"}, "values": {"mean_charges_e": {"Y": 2.27, "Pt": 1.63, "O": -1.11}, "charges_of_unlike_sites_e": {"O1": -1.45, "O2": -1.06}, "mean_basin_volumes_Å3": {"Y": 12.0, "Pt": 13.1, "O": 11.7}}, "ground_state": {"method": "r²SCAN", "program": "our DFT code", "energy_above_hull_meV_per_atom": 0, "magnetic_order": "none"}, "run_times": {"this_property": ["Our DFT code, r²SCAN single point with Bader charges (22 atoms, 5×5×5 k-mesh): 16 s on 4 vCPUs (AMD EPYC)."]}}